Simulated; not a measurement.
{"formula": "C28H34N4", "space_group": "P-1", "property": "relaxed structure and formation energy", "method": {"name": "r²SCAN+rVV10", "program": "dft", "known_error": "On molecular and organic crystals with hydrogen in our tests, none with a Hubbard U, it put 14 formation energies 0.1 eV per atom below their measured enthalpies, and made volumes 5% too small, on average. Its competing phases and elements may have used any of our builds. Put on one zero, their energies agreed within 0.13 meV per atom in nine of ten, but about one magnetic run in fifty ended in another state."}, "notes": ["The hull is built from a list of measured and predicted phases of these elements, in the same method. Most of those were relaxed by a learned potential and then loosely by DFT, which in a few left the potential's cell as it was.", "The formation energy leaves out zero-point energy, which matters with so much hydrogen.", "The cohesive energy is relative to free atoms, and not to free molecules.", "An organic compound can lie far above the hull and still keep, since its bonds change only over high barriers.", "The groups are judged by their atoms' distances, and leave out bonds to metals.", "A label such as C1 counts that element's sites, in the structure's order.", "The formation energy is relative to graphite, H₂ molecules and N₂ molecules.", "Our list of phases has no other structure of this formula, so none was compared.", "In a crystal of molecules, the gap in r²SCAN+rVV10 was typically 35 to 45% narrower than by G₀W₀ in our tests."], "structure": {"cell": {"a": 7.024, "b": 8.627, "c": 9.593, "alpha": 81.8, "beta": 84.3, "gamma": 76.01}, "sites": [["C", "2i", -0.016, 0.212, 0.023], ["C", "2i", 0.1523, 0.2938, 0.0266], ["C", "2i", 0.173, 0.3281, 0.176], ["C", "2i", 0.1781, 0.7052, 0.4014], ["C", "2i", 0.1831, 0.8648, 0.3881], ["C", "2i", 0.2445, 0.4355, 0.5424], ["C", "2i", 0.2474, 0.6003, 0.5218], ["C", "2i", 0.2615, 0.9247, 0.4932], ["C", "2i", 0.3097, 0.3431, 0.6639], ["C", "2i", 0.3236, 0.6613, 0.6295], ["C", "2i", 0.3303, 0.8253, 0.6115], ["C", "2i", 0.3827, 0.4142, 0.7654], ["C", "2i", 0.4411, 0.0639, 0.0448], ["C", "2i", 0.4613, 0.3113, 0.8971], ["H", "2i", 0.0321, 0.8063, 0.0852], ["H", "2i", 0.0098, 0.0943, 0.0869], ["H", "2i", 0.0398, 0.4111, 0.2129], ["H", "2i", 0.1539, 0.7153, 0.935], ["H", "2i", 0.1166, 0.4096, 0.9599], ["H", "2i", 0.1201, 0.6572, 0.3203], ["H", "2i", 0.1246, 0.9458, 0.2973], ["H", "2i", 0.1902, 0.3848, 0.4612], ["H", "2i", 0.1912, 0.2176, 0.2504], ["H", "2i", 0.2662, 0.0508, 0.4809], ["H", "2i", 0.2991, 0.3802, 0.1807], ["H", "2i", 0.3079, 0.2167, 0.6855], ["H", "2i", 0.3344, 0.0128, 0.1158], ["H", "2i", 0.3906, 0.8698, 0.6935], ["H", "2i", 0.394, 0.7623, 0.1323], ["H", "2i", 0.4578, 0.9057, 0.8882], ["H", "2i", 0.4857, 0.3893, 0.9716], ["N", "2i", 0.3352, 0.2044, 0.958], ["N", "2i", 0.3901, 0.567, 0.7492]], "relaxed_in": "r²SCAN+rVV10", "before_relaxation": {"source": "a measured one from the Crystallography Open Database", "space_group": "P-1", "cell": {"a": 7.243, "b": 8.828, "c": 9.663, "alpha": 81.37, "beta": 84.7, "gamma": 74.9}, "sites": [["C", "2i", 0.0013, 0.2096, 0.0235], ["C", "2i", 0.1608, 0.2913, 0.0266], ["C", "2i", 0.1802, 0.3255, 0.1744], ["C", "2i", 0.1797, 0.7049, 0.405], ["C", "2i", 0.1843, 0.86, 0.3922], ["C", "2i", 0.2468, 0.4376, 0.5459], ["C", "2i", 0.2483, 0.5994, 0.5255], ["C", "2i", 0.2598, 0.9163, 0.4978], ["C", "2i", 0.3118, 0.3456, 0.666], ["C", "2i", 0.3217, 0.6566, 0.6322], ["C", "2i", 0.3267, 0.8175, 0.6149], ["C", "2i", 0.3828, 0.4125, 0.7681], ["C", "2i", 0.446, 0.0632, 0.0449], ["C", "2i", 0.4612, 0.3095, 0.8992], ["H", "2i", 0.012, 0.804, 0.0752], ["H", "2i", 0.03, 0.104, 0.081], ["H", "2i", 0.061, 0.398, 0.208], ["H", "2i", 0.122, 0.725, 0.94], ["H", "2i", 0.127, 0.3954, 0.9648], ["H", "2i", 0.128, 0.663, 0.3309], ["H", "2i", 0.133, 0.934, 0.3077], ["H", "2i", 0.196, 0.3917, 0.474], ["H", "2i", 0.199, 0.223, 0.2438], ["H", "2i", 0.263, 0.028, 0.486], ["H", "2i", 0.285, 0.3763, 0.1757], ["H", "2i", 0.313, 0.2339, 0.6856], ["H", "2i", 0.352, 0.0177, 0.1123], ["H", "2i", 0.379, 0.856, 0.689], ["H", "2i", 0.408, 0.7586, 0.1278], ["H", "2i", 0.459, 0.9116, 0.8962], ["H", "2i", 0.483, 0.3794, 0.9673], ["N", "2i", 0.34, 0.204, 0.9585], ["N", "2i", 0.3883, 0.5624, 0.7531]]}}, "values": {"formation_energy_eV_per_atom": -0.056, "energy_above_hull_meV_per_atom": 139, "cohesive_energy_eV_per_atom": 4.82, "band_gap_eV": 2.5, "gap_is_direct": true, "least_direct_gap_eV": 2.5, "density_g_per_cm3": 1.27, "volume_Å3_per_atom": 8.44, "magnetic_order": "none", "covalent_groups_of_non_metals_per_formula_unit": {"C28H34N4": 1}, "dimensions_of_bonding": 0, "is_polar": false, "nearest_neighbours_Å": {"C–H": 1.08, "C–N": 1.32, "C–C": 1.37}, "neighbours": {"C1 and C3": "3 H at 1.09 Å and 1 C at 1.52 to 1.53 Å", "C2": "1 H at 1.09 Å, 1 N at 1.47 Å and 2 C at 1.52 and 1.53 Å", "C4, C5, C6, C8, C9 and C11": "1 H at 1.08 to 1.09 Å and 2 C at 1.37 to 1.42 Å (C–C–C 119 to 121°)", "C7": "3 C (2 at 1.41 and 1 at 1.43 Å)", "C10 and C12": "1 N at 1.32 to 1.36 Å and 2 C at 1.41 to 1.51 Å", "C13 and C14": "2 H at 1.09 to 1.10 Å (106 to 107° apart), 1 N at 1.45 Å and 1 C at 1.51 to 1.53 Å (N–C–C 112°)", "H1, H2, H3, H4, H5, H6, H7, H8, H9, H10, H11, H12, H13, H14, H15, H16 and H17": "1 C at 1.08 to 1.10 Å", "N1": "3 C (2 at 1.45 and 1 at 1.47 Å)", "N2": "2 C at 1.32 and 1.36 Å (118° apart)"}, "lowest_mixture_of_other_formulas": [{"formula": "CH4", "space_group": "I-43m", "share_of_atoms": 0.417, "formation_energy_eV_per_atom": -0.258, "structure_is_from": "the Materials Project"}, {"formula": "C", "share_of_atoms": 0.341}, {"formula": "NH3", "space_group": "P2_13", "share_of_atoms": 0.242, "formation_energy_eV_per_atom": -0.365, "structure_is_from": "the Materials Project"}], "energy_above_that_mixture_meV_per_atom": 139}, "measured": ["Measured at 173 K: a = 7.243 Å, b = 8.828 Å, c = 9.663 Å, α = 81.37°, β = 84.70° and γ = 74.90° (Mikata et al., Dalton transactions, 2007; COD 7005748). The relaxed volume is 5.4% smaller. In the measured cell, the relaxed fractional coordinates put every atom but H within 0.13 Å of its measured place, and every H within 0.23 Å. A measured place of H is often rough, above all where it was found with X-rays, which hardly see H and put it too near the atom that it is bonded to."], "notes_on_the_results": {"notes": ["DFT reaches this structure both by itself and after a learned potential has taken the relaxation's first steps. No distortion of lower symmetry was looked for, except any that an order of spins or orbitals brings, so the crystal may be unstable against one.", "Its volume ends 5% smaller than in the measured structure from which it began. The calculation leaves out thermal and zero-point expansion.", "The strongest bonds, judged by their lengths, form separate C₂₈H₃₄N₄ groups, and the shortest contact between those is H–H at 2.05 Å. Between atoms other than H it is C–C at 3.29 Å.", "No moments survive from a start with parallel spins.", "The band gap is direct, at the zone-boundary point k = (0.5, 0.5, 0). Here k is in the reciprocal axes of the conventional cell."]}, "run_times": {"relaxation_and_ground_state": ["The learned potential PET-MAD, first guess at the structure, which DFT may not use (66 atoms): 51 s on 4 vCPUs (AMD EPYC).", "r²SCAN+rVV10 single point, 2 runs (66 atoms, 18 k-points, spin-polarised): 11 to 14 s each on 16 vCPUs (AMD EPYC).", "r²SCAN+rVV10 relaxation, 4 runs (66 atoms): from 8 s (18 k-points, 2 steps) to 28 s (18 k-points, 13 steps) on 16 vCPUs (AMD EPYC), summing to 79 s.", "r²SCAN+rVV10 single point with band energies, 3 runs (66 atoms, 18 k-points): from 11 s (bands at 38 k-points) to 18 s (bands at 94 k-points) on 16 vCPUs (AMD EPYC), summing to 40 s.", "Together these used 42 vCPU-minutes."]}}